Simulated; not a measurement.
{"formula": "LaAlS3", "space_group": "P2_1/c", "property": "electric field gradients and quadrupole couplings", "method": {"name": "r²SCAN", "program": "dft", "known_error": "In our tests on 74 crystals, 83 quadrupole couplings of various elements lay typically 10% from the measured ones, and within 25% four times in five, though small ones can be far off."}, "notes": ["The gradients are for atoms at rest. Vzz is the tensor's principal value of largest size. A coupling is the size of eQVzz/h, for the isotope's tabulated quadrupole moment Q (Stone, IAEA, INDC(NDS)-0833, 2021). A site's number counts its element's sites in the structure's order.", "The remaining notes are on the crystal's structure and ground state.", "The gap in r²SCAN is typically 20 to 30% too narrow, by our tests."], "caution": "Some of these results are doubtful; see the notes after them.", "structure": {"cell": {"a": 8.88, "b": 7.291, "c": 8.169, "beta": 116.09}, "sites": [["La", "4e", 0.1252, 0.223, 0.0587], ["Al", "4e", 0.32, 0.6277, 0.9145], ["S", "4e", 0.0242, 0.5211, 0.7867], ["S", "4e", 0.253, 0.6887, 0.6104], ["S", "4e", 0.3877, 0.1841, 0.4522]], "relaxed_in": "r²SCAN", "starting_structure": "a calculated one from the Alexandria database"}, "values": {"sites": {"La": {"Vzz_1e21_V_per_m2": 8.15, "asymmetry": 0.6, "isotope": "139La", "quadrupole_coupling_size_MHz": 40.6, "highest_NQR_line_MHz": 8.37}, "Al": {"Vzz_1e21_V_per_m2": 0.68, "asymmetry": 0.41, "Vzz_axis": "at 39° to its shortest bond (to S)", "isotope": "27Al", "quadrupole_coupling_size_MHz": 2.4, "highest_NQR_line_MHz": 0.699}, "S1": {"Vzz_1e21_V_per_m2": 0.88, "asymmetry": 0.07, "isotope": "33S", "quadrupole_coupling_size_MHz": 1.48, "highest_NQR_line_MHz": 0.743}, "S2": {"Vzz_1e21_V_per_m2": 7.17, "asymmetry": 0.8, "isotope": "33S", "quadrupole_coupling_size_MHz": 12.0, "highest_NQR_line_MHz": 6.63}, "S3": {"Vzz_1e21_V_per_m2": -4.39, "asymmetry": 0.65, "isotope": "33S", "quadrupole_coupling_size_MHz": 7.37, "highest_NQR_line_MHz": 3.93}}}, "ground_state": {"method": "r²SCAN", "program": "dft", "energy_above_hull_meV_per_atom": 92, "magnetic_order": "none"}, "notes_on_the_results": {"notes": ["By Löwdin's projections, Al's p orbital along the axis of Vzz holds 0.51 electrons, and the two across it 0.56 each on average. These counts move charge from anions to cations, so they compare only between sites with like neighbours, and to about 0.03 electron. In our tests an imbalance of under 0.2 electron followed the gradient poorly.", "Where the asymmetry is near 1, Vzz's sign and axis say little.", "The remaining notes are on the crystal's structure and ground state.", "Another structure of this formula, one built by analogy with a form of LaGaS₃, in space group Pna2_1, lies 91 meV per atom below the crystal."]}, "run_times": {"this_property": ["r²SCAN single point with electric field gradients (20 atoms, 100 k-points): 10 s on 16 vCPUs (AMD EPYC).", "r²SCAN single point (20 atoms, 100 k-points): 11 s on 16 vCPUs (AMD EPYC).", "Together these used 5.6 vCPU-minutes."]}}